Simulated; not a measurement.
{"series": "Core levels after adsorption of EtOH on the bare (100) faces of group IV", "what_changes": "the crystal", "about": "These values are gathered from the members' own records, and the series may have further members that aren't given here. A pair of members is compared in the methods that have both. The methods disagree on it if two put it in opposite orders, each by more than any stated margin, and it's otherwise too close to tell if one is within that margin. Signs are counted likewise. A percentage is null where the mean size is within the margin. Agreement between methods doesn't show that they're right.", "quantities": [{"quantity": "O 1s binding energy from the clean face's vacuum level, in eV", "methods_and_checks": ["Plane-wave PAW DFT in VASP 6.6.1, as the difference of total energies with and without a core hole, corrected on a surface for the hole's periodic images. Each functional takes the same structure, which r²SCAN+rVV10 in our DFT code relaxed, mostly from a learned potential's proposal. Each element's binding energies are tied to one measured line, so the functionals' agreement on their size shows little, and it's their changes between members that test them. The runs have a frozen core, and on our test molecules r²SCAN's 2p shifts of Al, Si, P and S were on average 6 to 7% larger than all-electron PySCF's, by up to 0.6 eV, and some metals' were off by as large a share or more. A small shift whose initial- and final-state parts nearly cancel can be off by a larger one. A member with unlike atoms of an element gives the sort that its note names. Unless the quantity names an element, that atom can be of another element from one member to the next, as the one that binds comes first. Outside metals each face has its own zero, its vacuum level, so a change of binding energy between faces includes that of their potentials, and spectra wouldn't show it as it stands. Members can differ in their site and coverage, and their own records have the known errors."], "members": [{"member": "bare Si(100), with buckled dimers (p(2×2))", "note": "1s of O in EtOH, bonded to H and C, and to Si of the surface", "r²SCAN": 539.88, "HSE06": 539.87, "PBEsol": 539.78}, {"member": "bare Si₀.₅Ge₀.₅(100), with buckled dimers (p(2×2))", "note": "1s of O in EtOH, bonded to H and C, and to Si of the surface", "r²SCAN": 539.6, "HSE06": 539.56, "PBEsol": 539.46}, {"member": "bare Ge(100), with buckled dimers (p(2×2))", "note": "1s of O in EtOH, bonded to H and C, and to Ge of the surface", "r²SCAN": 538.83, "HSE06": 538.8, "PBEsol": 538.76}], "agreement": {"margin": 0.1, "all methods": {"on_each_member's_sign": {"agree": 3, "disagree": 0}, "on_each_pair's_order": {"agree": 3, "disagree": 0}}, "HSE06 against r²SCAN": {"on_each_member's_sign": {"agree": 3, "disagree": 0}, "on_each_pair's_order": {"agree": 3, "disagree": 0}, "mean_difference": -0.0267, "mean_absolute_difference_as_percent_of_the_mean_size": 0.0, "mean_absolute_difference_in_changes_between_members_as_percent_of_their_mean_size": 2.9}, "PBEsol against r²SCAN": {"on_each_member's_sign": {"agree": 3, "disagree": 0}, "on_each_pair's_order": {"agree": 3, "disagree": 0}, "mean_difference": -0.103, "mean_absolute_difference_as_percent_of_the_mean_size": 0.0, "mean_absolute_difference_in_changes_between_members_as_percent_of_their_mean_size": 6.7}}}, {"quantity": "shift from free EtOH's O bonded to H and C, in eV", "methods_and_checks": ["Plane-wave PAW DFT in VASP 6.6.1, as the difference of total energies with and without a core hole, corrected on a surface for the hole's periodic images. Each functional takes the same structure, which r²SCAN+rVV10 in our DFT code relaxed, mostly from a learned potential's proposal. Each element's binding energies are tied to one measured line, so the functionals' agreement on their size shows little, and it's their changes between members that test them. The runs have a frozen core, and on our test molecules r²SCAN's 2p shifts of Al, Si, P and S were on average 6 to 7% larger than all-electron PySCF's, by up to 0.6 eV, and some metals' were off by as large a share or more. A small shift whose initial- and final-state parts nearly cancel can be off by a larger one. A member with unlike atoms of an element gives the sort that its note names. Unless the quantity names an element, that atom can be of another element from one member to the next, as the one that binds comes first. Outside metals each face has its own zero, its vacuum level, so a change of binding energy between faces includes that of their potentials, and spectra wouldn't show it as it stands. Members can differ in their site and coverage, and their own records have the known errors."], "members": [{"member": "bare Si(100), with buckled dimers (p(2×2))", "note": "1s of O in EtOH, bonded to H and C, and to Si of the surface; counted from free EtOH's O bonded to H and C", "r²SCAN": 1.12, "HSE06": 1.11, "PBEsol": 0.95}, {"member": "bare Si₀.₅Ge₀.₅(100), with buckled dimers (p(2×2))", "note": "1s of O in EtOH, bonded to H and C, and to Si of the surface; counted from free EtOH's O bonded to H and C", "r²SCAN": 0.83, "HSE06": 0.8, "PBEsol": 0.63}, {"member": "bare Ge(100), with buckled dimers (p(2×2))", "note": "1s of O in EtOH, bonded to H and C, and to Ge of the surface; counted from free EtOH's O bonded to H and C", "r²SCAN": 0.07, "HSE06": 0.04, "PBEsol": -0.07}], "agreement": {"margin": 0.1, "all methods": {"on_each_member's_sign": {"agree": 2, "disagree": 0, "too_close_to_tell": 1}, "on_each_pair's_order": {"agree": 3, "disagree": 0}}, "HSE06 against r²SCAN": {"on_each_member's_sign": {"agree": 2, "disagree": 0, "too_close_to_tell": 1}, "on_each_pair's_order": {"agree": 3, "disagree": 0}, "mean_difference": -0.0233, "mean_absolute_difference_as_percent_of_the_mean_size": 3.5, "mean_absolute_difference_in_changes_between_members_as_percent_of_their_mean_size": 1.9}, "PBEsol against r²SCAN": {"on_each_member's_sign": {"agree": 2, "disagree": 0, "too_close_to_tell": 1}, "on_each_pair's_order": {"agree": 3, "disagree": 0}, "mean_difference": -0.17, "mean_absolute_difference_as_percent_of_the_mean_size": 25.2, "mean_absolute_difference_in_changes_between_members_as_percent_of_their_mean_size": 5.7}}}, {"quantity": "C 1s binding energy from the clean face's vacuum level, in eV", "methods_and_checks": ["Plane-wave PAW DFT in VASP 6.6.1, as the difference of total energies with and without a core hole, corrected on a surface for the hole's periodic images. Each functional takes the same structure, which r²SCAN+rVV10 in our DFT code relaxed, mostly from a learned potential's proposal. Each element's binding energies are tied to one measured line, so the functionals' agreement on their size shows little, and it's their changes between members that test them. The runs have a frozen core, and on our test molecules r²SCAN's 2p shifts of Al, Si, P and S were on average 6 to 7% larger than all-electron PySCF's, by up to 0.6 eV, and some metals' were off by as large a share or more. A small shift whose initial- and final-state parts nearly cancel can be off by a larger one. A member with unlike atoms of an element gives the sort that its note names. Unless the quantity names an element, that atom can be of another element from one member to the next, as the one that binds comes first. Outside metals each face has its own zero, its vacuum level, so a change of binding energy between faces includes that of their potentials, and spectra wouldn't show it as it stands. Members can differ in their site and coverage, and their own records have the known errors."], "members": [{"member": "bare Si(100), with buckled dimers (p(2×2))", "note": "1s of C in EtOH, bonded to 2 H, O and C; its own record has a doubt. Its energy was slow to settle, probably as electrons drifted into a level that the hole pulls down, so every functional's value may include some or all of that transfer.", "HSE06": 292.4, "PBEsol": 292.16}, {"member": "bare Si₀.₅Ge₀.₅(100), with buckled dimers (p(2×2))", "note": "1s of C in EtOH, bonded to 2 H, O and C; its own record has a doubt. Its energy was slow to settle, probably as electrons drifted into a level that the hole pulls down, so every functional's value may include some or all of that transfer.", "HSE06": 292.2, "PBEsol": 291.96}, {"member": "bare Ge(100), with buckled dimers (p(2×2))", "note": "1s of C in EtOH, bonded to 2 H, O and C; its own record has a doubt. Its energy was slow to settle, probably as electrons drifted into a level that the hole pulls down, so every functional's value may include some or all of that transfer.", "HSE06": 291.82, "PBEsol": 291.65}]}, {"quantity": "shift from free EtOH's C bonded to 2 H, O and C, in eV", "methods_and_checks": ["Plane-wave PAW DFT in VASP 6.6.1, as the difference of total energies with and without a core hole, corrected on a surface for the hole's periodic images. Each functional takes the same structure, which r²SCAN+rVV10 in our DFT code relaxed, mostly from a learned potential's proposal. Each element's binding energies are tied to one measured line, so the functionals' agreement on their size shows little, and it's their changes between members that test them. The runs have a frozen core, and on our test molecules r²SCAN's 2p shifts of Al, Si, P and S were on average 6 to 7% larger than all-electron PySCF's, by up to 0.6 eV, and some metals' were off by as large a share or more. A small shift whose initial- and final-state parts nearly cancel can be off by a larger one. A member with unlike atoms of an element gives the sort that its note names. Unless the quantity names an element, that atom can be of another element from one member to the next, as the one that binds comes first. Outside metals each face has its own zero, its vacuum level, so a change of binding energy between faces includes that of their potentials, and spectra wouldn't show it as it stands. Members can differ in their site and coverage, and their own records have the known errors."], "members": [{"member": "bare Si(100), with buckled dimers (p(2×2))", "note": "1s of C in EtOH, bonded to 2 H, O and C; counted from free EtOH's C bonded to 2 H, O and C; its own record has a doubt. Its energy was slow to settle, probably as electrons drifted into a level that the hole pulls down, so every functional's value may include some or all of that transfer.", "HSE06": 0.02}, {"member": "bare Si₀.₅Ge₀.₅(100), with buckled dimers (p(2×2))", "note": "1s of C in EtOH, bonded to 2 H, O and C; counted from free EtOH's C bonded to 2 H, O and C; its own record has a doubt. Its energy was slow to settle, probably as electrons drifted into a level that the hole pulls down, so every functional's value may include some or all of that transfer.", "HSE06": -0.18, "PBEsol": -0.4}, {"member": "bare Ge(100), with buckled dimers (p(2×2))", "note": "1s of C in EtOH, bonded to 2 H, O and C; counted from free EtOH's C bonded to 2 H, O and C; its own record has a doubt. Its energy was slow to settle, probably as electrons drifted into a level that the hole pulls down, so every functional's value may include some or all of that transfer.", "PBEsol": -0.7}]}, {"quantity": "shift from free EtOH's C bonded to 3 H and C, in eV", "methods_and_checks": ["Plane-wave PAW DFT in VASP 6.6.1, as the difference of total energies with and without a core hole, corrected on a surface for the hole's periodic images. Each functional takes the same structure, which r²SCAN+rVV10 in our DFT code relaxed, mostly from a learned potential's proposal. Each element's binding energies are tied to one measured line, so the functionals' agreement on their size shows little, and it's their changes between members that test them. The runs have a frozen core, and on our test molecules r²SCAN's 2p shifts of Al, Si, P and S were on average 6 to 7% larger than all-electron PySCF's, by up to 0.6 eV, and some metals' were off by as large a share or more. A small shift whose initial- and final-state parts nearly cancel can be off by a larger one. A member with unlike atoms of an element gives the sort that its note names. Unless the quantity names an element, that atom can be of another element from one member to the next, as the one that binds comes first. Outside metals each face has its own zero, its vacuum level, so a change of binding energy between faces includes that of their potentials, and spectra wouldn't show it as it stands. Members can differ in their site and coverage, and their own records have the known errors."], "members": [{"member": "bare Si(100), with buckled dimers (p(2×2))", "note": "1s of C in EtOH, bonded to 3 H and C; counted from free EtOH's C bonded to 3 H and C", "r²SCAN": 0.31, "HSE06": 0.29, "PBEsol": 0.19}, {"member": "bare Si₀.₅Ge₀.₅(100), with buckled dimers (p(2×2))", "note": "1s of C in EtOH, bonded to 3 H and C; counted from free EtOH's C bonded to 3 H and C", "HSE06": -0.01, "PBEsol": -0.11}, {"member": "bare Ge(100), with buckled dimers (p(2×2))", "note": "1s of C in EtOH, bonded to 3 H and C; counted from free EtOH's C bonded to 3 H and C", "r²SCAN": -0.25, "HSE06": -0.29, "PBEsol": -0.35}]}, {"quantity": "shift from the substrate's own line, of a surface atom that the species has changed, in eV", "methods_and_checks": ["Plane-wave PAW DFT in VASP 6.6.1, as the difference of total energies with and without a core hole, corrected on a surface for the hole's periodic images. Each functional takes the same structure, which r²SCAN+rVV10 in our DFT code relaxed, mostly from a learned potential's proposal. Each element's binding energies are tied to one measured line, so the functionals' agreement on their size shows little, and it's their changes between members that test them. The runs have a frozen core, and on our test molecules r²SCAN's 2p shifts of Al, Si, P and S were on average 6 to 7% larger than all-electron PySCF's, by up to 0.6 eV, and some metals' were off by as large a share or more. A small shift whose initial- and final-state parts nearly cancel can be off by a larger one. A member with unlike atoms of an element gives the sort that its note names. Unless the quantity names an element, that atom can be of another element from one member to the next, as the one that binds comes first. Outside metals each face has its own zero, its vacuum level, so a change of binding energy between faces includes that of their potentials, and spectra wouldn't show it as it stands. Members can differ in their site and coverage, and their own records have the known errors."], "members": [{"member": "bare Si(100), with buckled dimers (p(2×2))", "note": "2p3/2 of surface Si bonded to 3 Si, and to O of the species", "r²SCAN": 0.97, "HSE06": 1.0, "PBEsol": 0.89}, {"member": "bare Si₀.₅Ge₀.₅(100), with buckled dimers (p(2×2))", "note": "2p3/2 of surface Si bonded to 2 Si and Ge, and to O of the species", "r²SCAN": 0.83, "HSE06": 0.88, "PBEsol": 0.76}, {"member": "bare Ge(100), with buckled dimers (p(2×2))", "note": "3d5/2 of surface Ge bonded to 3 Ge, and to O of the species", "r²SCAN": 0.5, "PBEsol": 0.45}]}]}